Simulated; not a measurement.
{"formula": "Ti8AgZn3", "space_group": "P4/mmm", "property": "relaxed structure and formation energy", "method": {"name": "r²SCAN", "program": "dft", "known_error": "On alloys and other crystals with few anions or none in our tests, it missed measured formation enthalpies by 0.05 eV per atom and volumes by 1.5% on average. Its competing phases and elements may have used any of our builds. Put on one zero, their energies agreed within 0.13 meV per atom in nine of ten, but about one magnetic run in fifty ended in another state."}, "notes": ["A learned potential took the relaxation's first steps, and DFT finished it. No distortion of lower symmetry was looked for, except any that an order of spins or orbitals brings, so the crystal may be unstable against one.", "The hull is built from a list of measured and predicted phases of these elements, in the same method. Most of those were relaxed by a learned potential and then loosely by DFT, which in a few left the potential's cell as it was.", "In our tests the cohesive energies of 22 transition metals missed by 0.4 eV per atom on average, and a compound carries its elements' errors in proportion.", "The states at the Fermi level are averaged over about 0.1 eV.", "A label such as Ti1 counts that element's sites, in the structure's order.", "The formation energy is relative to ω-Ti (lower in r²SCAN than its usual form), fcc Ag and hcp Zn.", "Our list of phases has no other structure of this formula, so none was compared."], "values": {"formation_energy_eV_per_atom": -0.147, "energy_above_hull_meV_per_atom": 1, "cohesive_energy_eV_per_atom": 3.88, "band_gap_eV": 0.0, "states_at_fermi_level_per_eV_per_atom": 0.78, "unenhanced_sommerfeld_coefficient_mJ_per_K2_per_mol_of_atoms": 1.84, "density_g_per_cm3": 5.82, "volume_Å3_per_atom": 16.33, "magnetic_order": "none", "dimensions_of_bonding": 3, "is_polar": false, "nearest_neighbours_Å": {"Ti–Zn": 2.74, "Ti–Ti": 2.8, "Ti–Ag": 2.9}, "neighbours": {"Ti1, Ti2 and Ti4": "4 Zn at 2.74 to 2.75 Å and 9 Ti (8 at 2.80 to 3.00 and 1 at 3.48 to 3.50 Å)", "Ti3": "8 Ti (4 at 2.80 and 4 at 3.00 Å) and 4 Ag at 2.90 Å [cuboctahedron]", "Ag": "8 Ti at 2.90 Å and 4 Ag at 3.00 Å [cuboctahedron]", "Zn1 and Zn2": "8 Ti at 2.74 to 2.75 Å and 4 Zn at 3.00 Å [cuboctahedron]"}, "lowest_mixture_of_other_formulas": [{"formula": "Ti2Zn", "space_group": "I4/mmm", "share_of_atoms": 0.5, "formation_energy_eV_per_atom": -0.18, "structure_is_from": "the Materials Project"}, {"formula": "Ti4AgZn", "space_group": "P4/mmm", "share_of_atoms": 0.5, "formation_energy_eV_per_atom": -0.114, "structure_is_from": "OQMD"}], "energy_above_that_mixture_meV_per_atom": 1}, "structure": {"cell": {"a": 3, "c": 21.769}, "sites": [["Ti", "2g", 0, 0, 0.1749], ["Ti", "2g", 0, 0, 0.3348], ["Ti", "2h", 0.5, 0.5, 0.0908], ["Ti", "2h", 0.5, 0.5, 0.4196], ["Ag", "1a", 0, 0, 0], ["Zn", "1b", 0, 0, 0.5], ["Zn", "2h", 0.5, 0.5, 0.255]], "relaxed_in": "r²SCAN", "before_relaxation": {"source": "a guess, made by putting other elements into another crystal's structure, and relaxing or resizing it with learned potentials", "space_group": "P4/mmm", "cell": {"a": 2.999, "c": 21.866}, "sites": [["Ti", "2g", 0, 0, 0.1745], ["Ti", "2g", 0, 0, 0.3346], ["Ti", "2h", 0.5, 0.5, 0.0902], ["Ti", "2h", 0.5, 0.5, 0.42], ["Ag", "1a", 0, 0, 0], ["Zn", "1b", 0, 0, 0.5], ["Zn", "2h", 0.5, 0.5, 0.2544]]}}, "notes_on_the_results": {"notes": ["The relaxed crystal is itself among the listed phases, one built by analogy with a form of Zr₈Pd₃Ag.", "No lower state came from starting with parallel or opposed spins."]}, "run_times": {"relaxation_and_ground_state": ["The learned potential PET-MAD, first guess at the structure, which DFT may not use (12 atoms): 18 s on 4 vCPUs (AMD EPYC).", "r²SCAN single point, 11 runs (12 atoms): from 9 s (162 k-points, light settings) to 37 s (162 k-points, spin-polarised, light settings) on 4 vCPUs (AMD EPYC), summing to 3.8 min.", "r²SCAN single point (24 atoms, 81 k-points, spin-polarised, light settings): 25 s on 16 vCPUs (AMD EPYC).", "r²SCAN relaxation (12 atoms, 196 k-points, 6 steps): 13 s on 16 vCPUs (AMD EPYC).", "r²SCAN single point with band energies (12 atoms, 242 k-points, bands at 126 k-points): 13 s on 16 vCPUs (AMD EPYC).", "Together these used 30 vCPU-minutes."]}}